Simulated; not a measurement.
{"formula": "KAlP2S6", "space_group": "Fdd2", "property": "refractive index and optical absorption", "method": {"name": "r²SCAN+rVV10 by independent particles, moved to HSE06's gap, without excitons, local fields, phonons or spin–orbit coupling", "program": "dft", "known_error": "In our tests on 54 crystals with direct gaps over 1.2 eV, it missed the refractive index measured below the gap by 3% on average, while Abbe numbers were about a quarter too high, and absorption near the edge was often only half the measured."}, "notes": ["Local fields, which are strong in a molecule or a molecular ion, would lower the index most along its bonds, and can halve the birefringence.", "The onsets share the error of HSE06's gap. In our tests on 150 semiconductors to which it gave 1 to 4 eV, HSE06 missed the measured gap by 0.3 eV on average, and was up to about 1 eV too narrow in ionic ones.", "The remaining notes are on the crystal's structure and ground state.", "The gap in r²SCAN+rVV10 is typically 20 to 30% too narrow, by our tests."], "structure": {"cell": {"a": 9.008, "b": 10.78, "c": 21.023}, "sites": [["K", "8a", 0, 0, 0], ["Al", "8a", 0, 0, 0.3513], ["P", "16b", 0.1032, 0.439, 0.6903], ["S", "16b", 0.0111, 0.2297, 0.3666], ["S", "16b", 0.0478, 0.2581, 0.6784], ["S", "16b", 0.0528, 0.2247, 0.5267]], "relaxed_in": "r²SCAN+rVV10", "starting_structure": "a guess, made by putting other elements into another crystal's structure, and relaxing or resizing it with learned potentials"}, "values": {"refractive_index_at_long_wavelengths": 2.12, "electronic_permittivity": 4.49, "refractive_index_at_589_nm": 2.2, "refractive_index_at_589_nm_by_polarisation": {"along a": 2.1, "along b": 2.18, "along c": 2.31}, "birefringence_at_long_wavelengths": 0.179, "birefringence_at_589_nm": 0.207, "abbe_number": 19, "onset_of_direct_absorption_at_1_per_μm_eV": 4.27, "onset_above_band_gap_eV": 0.73, "onset_of_direct_absorption_at_10_per_μm_eV": 4.48, "direct_absorption_at_589_nm_per_μm": 0, "efficiency_of_an_ideal_solar_cell_0.5_μm_thick_by_direct_absorption_percent": 0.0}, "ground_state": {"method": "r²SCAN+rVV10", "program": "dft", "energy_above_hull_meV_per_atom": 7, "magnetic_order": "none"}, "notes_on_the_results": {"notes": ["Every transition is moved up by 0.71 eV, which makes the least direct gap 3.62 eV, as in HSE06. The band gap in HSE06 is 3.55 eV, and without phonons nothing is absorbed between the two.", "The transition across r²SCAN+rVV10's least direct gap, at Γ, is forbidden or nearly so: its Kane energy 2|p|²/m is under 0.01 eV. The first transition at that point whose mean Kane energy is 1 eV or more lies 1.55 eV higher.", "Direct absorption that is under 1 per μm, but can still matter in a thick piece, begins at the least direct gap of 3.62 eV.", "Some polarisation reaches 1 per μm at 4.16 eV, and at 4.32 eV all of them do, a spread of 0.17 eV. By axis, it is first reached at 4.32 eV along a, 4.32 eV along b and 4.16 eV along c.", "Up to 11 eV, the mean ε₂, smoothed by 0.1 eV, has peaks of 6.3 at 6.1 eV and 7.6 at 9.0 eV.", "The remaining notes are on the crystal's structure and ground state.", "Another structure of this formula, one from our own calculations in space group Fdd2 too but with its atoms arranged differently, lies 5 meV per atom below the crystal."]}, "run_times": {"this_property": ["HSE06 single point with band energies (20 atoms, 32 k-points, bands at 2 k-points): 30 s on 32 vCPUs (Intel Xeon).", "r²SCAN+rVV10 single point with independent-particle optics (20 atoms, 32 k-points, 151 bands, k·p interpolation between the k-points): 2.3 min on 4 vCPUs (Intel Xeon).", "r²SCAN+rVV10 single point with independent-particle optics (20 atoms, 32 k-points, 1 k-point for the optics, 41 empty bands): 95 s on 4 vCPUs (Intel Xeon).", "Together these used 32 vCPU-minutes."]}}